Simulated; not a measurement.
{"material": "ZrSSe (S–Zr–Se from the bottom) on ZrSe₂, parallel", "series": ["One layer on ZrSe₂, parallel, on a common lattice: the upper layer changes", "ZrSSe (S–Zr–Se from the bottom) on one layer, parallel, on a common lattice: the lower layer changes"], "method": "Plane-wave PAW DFT in VASP, with static nuclei and a dipole correction, for a free-standing stack. It's relaxed in r²SCAN+rVV10 at 380 eV and 12×12 k-points, and again in each of rev-vdW-DF2, optB86b-vdW and LDA, on that method's own lattice. The layers are strained to one lattice, at which their tensions cancel, so there is no moiré. HSE06-D3(BJ) gives single points on the r²SCAN+rVV10 structures, at 350 eV and 9×9 k-points. Levels are generalised Kohn–Sham ones, on the mesh and the lines of symmetry, or for HSE06 on its mesh and at the main method's edges and valleys. Spin–orbit coupling is left out unless it's named, and starts with spin were tried in r²SCAN+rVV10. Each layer's type of structure is assumed, and it may never have been made in that form. The whole upper layer is shifted along the cell's long diagonal, and at each shift only its mean place in the plane is held. Each stacking keeps its symmetry, which in the hollows is threefold. Barriers and stresses are read from a Fourier series through those energies and slopes. Real bilayers switch by moving their walls, so the barrier gives no coercive field. Where a gap is closed, or so small that the smearing lets charge cross it, those k-points are too few. So unless a doubt says otherwise, the levels there, and any step and moved electrons, are from single points with 30×30 k-points and a smearing of 0.01 eV. Two hollows whose steps are subtracted share those settings. A stacking's energy is also from those points if both it and the first hollow have one. The structures, modes, binding energies, sliding curves and barriers keep the usual settings. The FFT grids are set by hand, so that compared runs share them, and VASP warns wherever one is under its accurate size.", "definitions": "In the eclipsed stacking the facing anions lie over each other, and the hollow ones are a third and two thirds of the cell's long diagonal from it. A stacking's letters are its planes' sites from the bottom, with capitals for the anions and a space between layers. Two layers are parallel if the sites run the same way from the first plane of each to its second. The binding energy is against the layers alone on the same lattice, per area of one interface, and a spacing is between the facing planes of atoms. The potential's step is the electrostatic potential in the vacuum above less that below, and so is positive where the dipole points up. An electron's vacuum level is that much higher below than above. The polarisation is the dipole per area, which is ε₀ times the step. The moved electrons are those that cross the middle of a gap as the layers are put together.", "known_errors": ["Against measurements, r²SCAN+rVV10's mean absolute error, as a share of their mean, is 16% for the steps of BN's and four dichalcogenides' parallel stacks of 2 to 6 layers (chiefly Wang et al., arXiv:2108.07659, and Cao et al., arXiv:2407.20303; 14 values, mostly too low; 18% in changes between like cases, with 13 of 16 the right way; mark met); 2.8% for a BN bilayer's steps up to 1.7 GPa (arXiv:2609.30491; 5 values, mostly too high; 13% in changes between like cases, with 10 of 10 the right way; mark met); 6% for the splittings at K between the layers of WSe₂ (2 values; 36% in changes between like cases, with 1 of 1 the right way; mark met); 7% for bilayers' shear modes (10 values, mostly too low; 29% in changes between like cases, with 4 of 4 the right way; mark met); 6% for their breathing modes (7 values, mostly too low; 48% in changes between like cases, with 5 of 5 the right way; mark met); 51% for a shear wall's width in WS₂ (Weston et al., arXiv:1911.12664, who don't define it; 1 value, too high; mark missed); 0.3% for hexagonal layers' lattice constants, against their bulk crystals' (11 values, mostly too high; 2.2% in changes between like cases, with 53 of 53 the right way; mark met); 1.6% for the distances between layers' middles, against their bulk crystals' (13 values, mostly too high; 3.4% in changes between like cases, with 67 of 67 the right way; mark met). The marks are our own, and were set beforehand.", "Barriers and binding energies weren't checked against measurements. In an early sample of these bilayers, the bridge's energy differs from the RPA's by 6% (40 cases, and 30% at worst) in r²SCAN+rVV10, and by 77% (40 cases, mostly above, and 124% at worst) in HSE06-D3(BJ). Neither the RPA nor HSE06-D3(BJ) has its own spacings, on which that energy depends steeply.", "The LDA has no long-range dispersion. Its binding energies in an early sample of bilayers differ from r²SCAN+rVV10's by 34% (144 cases, mostly below, and 50% at worst).", "In an early sample, Quantum ESPRESSO differs from VASP by 7% (47 cases, mostly below, and at worst −9.9 against +1.9 mV) in the step, and 11% (56 cases, mostly below, and 18% at worst) in the bridge's energy. Each such percentage is the sum of the differences' sizes over the sum of the values'. A later case can differ by more than the sample's worst.", "A Janus layer's own step differs between the codes through Quantum ESPRESSO's potentials, which were made for PBE. In one MoSSe layer its step is 11% under VASP's with PseudoDojo's and 5% over with SG15's, while harder potentials move VASP's by under 2%.", "Band edges and gaps weren't checked against measurements. These methods' gaps, HSE06's included, are usually under a free layer's quasiparticle gap."], "doubts": ["Some of these results are doubtful; see the notes after them."], "layers_from_the_bottom": [{"layer": "ZrSe₂", "structure": "octahedral (T)", "r²SCAN+rVV10": {"own_lattice_constant_A": 3.791, "strain_percent": -0.8, "size_of_its_own_step_V": 0.0}}, {"layer": "ZrSSe (S–Zr–Se from the bottom)", "structure": "octahedral (T)", "r²SCAN+rVV10": {"own_lattice_constant_A": 3.733, "strain_percent": 0.75, "size_of_its_own_step_V": 0.086}}], "symmetry": "The two hollow stackings aren't related by symmetry, so they can differ in energy, and their dipoles needn't be opposite.", "lattice_constant_A": {"r²SCAN+rVV10": 3.761, "rev-vdW-DF2": 3.74, "optB86b-vdW": 3.735, "LDA": 3.682}, "binding_energy_in_the_lower_hollow_meV_per_A2": {"r²SCAN+rVV10": 17.23, "LDA": 13.6}, "stackings": {"first hollow": {"sites": "AbC AbC", "spacing_A": {"r²SCAN+rVV10": 3.047, "rev-vdW-DF2": 2.947, "optB86b-vdW": 2.952, "LDA": 2.798}, "potential's_step_mV": {"r²SCAN+rVV10": -59.1, "rev-vdW-DF2": -26.7, "optB86b-vdW": -22.2, "LDA": -43.4, "HSE06-D3(BJ)": -49.2}, "upward_force_left_on_the_upper_layer_eV_per_A_per_cell": {"HSE06-D3(BJ)": -0.128}, "electrons_moved_up_1e12_per_cm2": {"r²SCAN+rVV10": [-0.19]}, "shear_mode_of_rigid_layers_per_cm": {"r²SCAN+rVV10": 17.2, "rev-vdW-DF2": 18.1, "optB86b-vdW": 18.0, "LDA": 19.3}, "breathing_mode_of_rigid_layers_per_cm": {"r²SCAN+rVV10": 33.7, "rev-vdW-DF2": 35.7, "optB86b-vdW": 35.3, "LDA": 39.4}, "gap_eV": {"r²SCAN+rVV10": 0.713, "LDA": 0.113, "HSE06": 1.068}, "valence_and_conduction_edges_against_the_vacuum_above_eV": {"r²SCAN+rVV10": [-5.989, -5.276], "LDA": [-5.653, -5.539], "HSE06": [-6.167, -5.099]}, "their_places": {"r²SCAN+rVV10": ["Γ, with 99% and 1% on the layers from the bottom", "M, with 78% and 22% on the layers from the bottom"], "rev-vdW-DF2 with spin–orbit coupling": ["Γ, with 99% and 1% on the layers from the bottom", "M, with 64% and 36% on the layers from the bottom"], "HSE06": ["Γ, with 99% and 1% on the layers from the bottom", "M, with 83% and 17% on the layers from the bottom"]}}, "second hollow": {"sites": "AbC BcA", "energy_over_the_first_hollow_meV_per_cell": {"r²SCAN+rVV10": 23.95, "optB86b-vdW": 31.19, "LDA": 44.78, "HSE06-D3(BJ)": 37.41}, "spacing_A": {"r²SCAN+rVV10": 3.182, "rev-vdW-DF2": 3.106, "optB86b-vdW": 3.111, "LDA": 2.993}, "potential's_step_mV": {"r²SCAN+rVV10": -119.0, "rev-vdW-DF2": -98.7, "optB86b-vdW": -91.0, "LDA": -136.2, "HSE06-D3(BJ)": -106.8}, "upward_force_left_on_the_upper_layer_eV_per_A_per_cell": {"HSE06-D3(BJ)": -0.118}, "electrons_moved_up_1e12_per_cm2": {"r²SCAN+rVV10": [1.07]}, "shear_mode_of_rigid_layers_per_cm": {"r²SCAN+rVV10": 10.8, "rev-vdW-DF2": 9.9, "optB86b-vdW": 10.1, "LDA": 7.3}, "breathing_mode_of_rigid_layers_per_cm": {"r²SCAN+rVV10": 31.5, "rev-vdW-DF2": 32.3, "optB86b-vdW": 32.2, "LDA": 32.9}, "gap_eV": {"r²SCAN+rVV10": 0.653, "LDA": 0.035, "HSE06": 1.001}, "valence_and_conduction_edges_against_the_vacuum_above_eV": {"r²SCAN+rVV10": [-6.035, -5.382], "LDA": [-5.721, -5.686], "HSE06": [-6.212, -5.211]}, "their_places": {"r²SCAN+rVV10": ["Γ, with 99% and 1% on the layers from the bottom", "M, with 72% and 28% on the layers from the bottom"], "rev-vdW-DF2 with spin–orbit coupling": ["Γ, with 99% and 1% on the layers from the bottom", "M, with 67% and 33% on the layers from the bottom"], "HSE06": ["Γ, with 99% and 1% on the layers from the bottom", "M, with 72% and 28% on the layers from the bottom"]}}, "bridge": {"sites": "midway between the hollows", "energy_over_the_first_hollow_meV_per_cell": {"r²SCAN+rVV10": 25.52, "LDA": 36.01, "HSE06-D3(BJ)": 40.34}, "spacing_A": {"r²SCAN+rVV10": 3.199, "LDA": 2.973}, "potential's_step_mV": {"r²SCAN+rVV10": -87.7, "LDA": -98.9, "HSE06-D3(BJ)": -75.1}, "upward_force_left_on_the_upper_layer_eV_per_A_per_cell": {"HSE06-D3(BJ)": -0.117}}, "eclipsed": {"sites": "AbC CaB", "energy_over_the_first_hollow_meV_per_cell": {"r²SCAN+rVV10": 79.06, "optB86b-vdW": 82.29, "LDA": 77.35, "HSE06-D3(BJ)": 128.78}, "spacing_A": {"r²SCAN+rVV10": 3.627, "rev-vdW-DF2": 3.511, "optB86b-vdW": 3.514, "LDA": 3.367}, "potential's_step_mV": {"r²SCAN+rVV10": -80.7, "rev-vdW-DF2": -65.6, "optB86b-vdW": -60.2, "LDA": -103.8, "HSE06-D3(BJ)": -64.3}, "upward_force_left_on_the_upper_layer_eV_per_A_per_cell": {"HSE06-D3(BJ)": -0.103}}}, "sliding_between_the_hollows": {"change_in_the_step_from_the_first_to_the_second_mV": {"r²SCAN+rVV10": -59.9, "rev-vdW-DF2": -72.0, "optB86b-vdW": -68.8, "LDA": -92.9, "HSE06-D3(BJ)": -57.6}, "half_the_change_in_polarisation_pC_per_m": {"r²SCAN+rVV10": 0.265, "rev-vdW-DF2": 0.319, "optB86b-vdW": 0.305, "LDA": 0.411, "HSE06-D3(BJ)": 0.255}, "methods_agree_on_that_change's_sign": "yes", "methods_agree_on_the_lower_hollow": "yes", "barrier_from_the_lower_hollow_meV_per_cell": {"r²SCAN+rVV10": 27.93, "LDA": 45.22}, "barrier_from_the_lower_hollow_meV_per_A2": {"r²SCAN+rVV10": 2.28, "LDA": 3.851}, "barrier_from_the_higher_hollow_meV_per_cell": {"r²SCAN+rVV10": 3.98, "LDA": 0.49}, "largest_shear_stress_out_of_the_lower_hollow_MPa": {"r²SCAN+rVV10": 424.0, "optB86b-vdW": 490.0, "LDA": 612.0}}, "r²SCAN+rVV10_along_the_long_diagonal": {"shift_from_the_eclipsed_stacking_A": [0.0, 1.086, 2.172, 2.714, 3.257, 3.8, 4.343, 5.429], "energy_meV_per_cell": [79.06, 50.55, 0.0, 11.82, 25.52, 27.32, 23.95, 54.58], "spacing_A": [3.627, 3.39, 3.047, 3.118, 3.199, 3.212, 3.182, 3.421], "potential's_step_mV": [-80.7, -79.1, -59.1, -69.1, -87.7, -107.1, -119.0, -89.1]}, "r²SCAN+rVV10_structure_in_the_first_hollow": {"cell_A": [[3.2573, -1.8806, 0.0], [3.2573, 1.8806, 0.0], [0.0, 0.0, 24.0]], "fractional_positions": {"Se": "0.0000 0.0000 0.3084; 0.6667 0.6667 0.4403; 0.6667 0.6667 0.6915", "Zr": "0.3333 0.3333 0.3744; 0.3333 0.3333 0.6245", "S": "0.0000 0.0000 0.5672"}}, "notes_on_the_results": {"doubts": ["In rev-vdW-DF2 with spin–orbit coupling and LDA the gap in the first hollow is under 0.15 eV, or closed (bands that overlap can show as a negative gap, or as a small positive one). So small a gap is rough, since the k-mesh and the smearing can move it by a few hundredths of an eV or more.", "In rev-vdW-DF2 with spin–orbit coupling and LDA the gap in the second hollow is under 0.15 eV, or closed (bands that overlap can show as a negative gap, or as a small positive one). So small a gap is rough, since the k-mesh and the smearing can move it by a few hundredths of an eV or more."]}, "run_times": ["r²SCAN+rVV10 relaxation in VASP, 15 runs (3 to 6 atoms): 46 to 547 s each on 8 vCPUs (AMD EPYC, Intel Xeon).", "r²SCAN+rVV10 relaxation in VASP, 6 runs (6 atoms): 316 to 514 s each on 16 vCPUs (AMD EPYC, Intel Xeon).", "r²SCAN+rVV10 single point and bands in VASP, 2 runs (6 atoms): 89 to 192 s each on 16 vCPUs (AMD EPYC).", "r²SCAN+rVV10 single points in VASP, 2 runs (6 atoms): 350 to 781 s each on 8 vCPUs (AMD EPYC).", "rev-vdW-DF2 relaxation in VASP, 18 runs (3 to 6 atoms): 30 to 520 s each on 8 vCPUs (AMD EPYC, Intel Xeon).", "rev-vdW-DF2 single point and bands in VASP, 2 runs (6 atoms): 148 to 167 s each on 8 vCPUs (AMD EPYC, Intel Xeon).", "rev-vdW-DF2 single point and bands with spin–orbit coupling in VASP, 2 runs (6 atoms): 266 to 339 s each on 16 vCPUs (AMD EPYC).", "rev-vdW-DF2 single points in VASP, 2 runs (6 atoms): 250 to 461 s each on 8 vCPUs (AMD EPYC).", "rev-vdW-DF2 single point and bands with spin–orbit coupling in VASP (6 atoms): 440 s on 32 vCPUs (AMD EPYC).", "optB86b-vdW relaxation in VASP, 18 runs (3 to 6 atoms): 25 to 729 s each on 8 vCPUs (AMD EPYC, Intel Xeon).", "optB86b-vdW single point and bands in VASP, 2 runs (6 atoms): 88 to 90 s each on 8 vCPUs (Intel Xeon).", "optB86b-vdW single points in VASP, 2 runs (6 atoms): 215 to 330 s each on 8 vCPUs (AMD EPYC, Intel Xeon).", "LDA relaxation in VASP, 18 runs (3 to 6 atoms): 21 to 462 s each on 8 vCPUs (AMD EPYC, Intel Xeon).", "LDA single point and bands in VASP, 2 runs (6 atoms): 148 to 171 s each on 8 vCPUs (AMD EPYC).", "LDA single point and bands in VASP, 2 runs (6 atoms): 39 to 893 s each on 32 vCPUs (AMD EPYC, Intel Xeon).", "LDA single points in VASP, 2 runs (6 atoms): 138 to 184 s each on 8 vCPUs (AMD EPYC, Intel Xeon).", "LDA single points in VASP (6 atoms): 188 s on 32 vCPUs (Intel Xeon).", "HSE06-D3(BJ) single point in VASP, 4 runs (6 atoms): 653 to 1,266 s each on 32 vCPUs (AMD EPYC).", "r²SCAN+rVV10 single points with spin in VASP, 2 runs (6 atoms): 480 to 537 s each on 8 vCPUs (AMD EPYC).", "r²SCAN+rVV10 single points of the layers, together and alone, in VASP, 2 runs (6 atoms): 155 to 193 s each on 8 vCPUs (AMD EPYC)."]}